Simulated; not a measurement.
{"formula": "C15H15N5O4", "space_group": "P-1", "property": "band gap", "method": {"name": "HSE06, without phonons or spin–orbit coupling, but for the values that name the coupling", "program": "dft", "known_error": ""}, "notes": ["HSE06's band edges were sought on its k-mesh, at points where the ground state's bands lie at or near their edges, and where its own levels pointed to a narrower gap. So a place that symmetry doesn't fix is usually taken from those bands, and is only rough.", "Coordinates of k are in the reciprocal axes of the conventional cell."], "values": {"band_gap_eV": 2.08, "gap_type": "indirect", "valence_top_at": "zone-boundary point k = (0, 0.5, −0.5)", "conduction_bottom_at": "near k = (0.33, −0.08, 0.33)", "least_direct_gap_eV": 2.12, "least_direct_gap_at": "zone-boundary point k = (0.5, 0, −0.5)", "band_gap_with_spin_orbit_eV": 2.08}, "structure": {"cell": {"a": 6.948, "b": 10.84, "c": 11.213, "alpha": 118.82, "beta": 88.94, "gamma": 107.31}, "sites": [["C", "2i", 0.0598, 0.2782, 0.504], ["C", "2i", 0.2241, 0.7178, 0.1218], ["C", "2i", 0.2241, 0.85, 0.129], ["C", "2i", 0.2297, 0.5981, 0.997], ["C", "2i", 0.2342, 0.6079, 0.8772], ["C", "2i", 0.2366, 0.7385, 0.883], ["C", "2i", 0.2323, 0.8614, 0.0082], ["C", "2i", 0.2094, 0.9595, 0.3674], ["C", "2i", 0.23, 0.414, 0.3967], ["C", "2i", 0.2541, 0.1377, 0.9287], ["C", "2i", 0.2849, 0.5498, 0.5194], ["C", "2i", 0.2871, 0.4112, 0.2743], ["C", "2i", 0.3882, 0.6816, 0.5203], ["C", "2i", 0.3885, 0.5438, 0.2758], ["C", "2i", 0.4368, 0.6787, 0.3981], ["H", "2i", 0.0159, 0.6395, 0.4412], ["H", "2i", 0.0493, 0.8328, 0.5338], ["H", "2i", 0.0729, 0.8698, 0.3553], ["H", "2i", 0.19, 0.2982, 0.5719], ["H", "2i", 0.2172, 0.707, 0.2128], ["H", "2i", 0.2275, 0.4951, 0.9916], ["H", "2i", 0.2363, 0.5121, 0.7808], ["H", "2i", 0.2033, 0.0655, 0.4491], ["H", "2i", 0.2169, 0.1758, 0.1598], ["H", "2i", 0.2383, 0.7506, 0.7925], ["H", "2i", 0.2469, 0.5521, 0.6141], ["H", "2i", 0.3461, 0.9407, 0.3914], ["H", "2i", 0.4285, 0.7869, 0.6166], ["H", "2i", 0.4335, 0.5393, 0.1813], ["H", "2i", 0.5172, 0.7804, 0.397], ["O", "2i", 0.1236, 0.2811, 0.3834], ["O", "2i", 0.2158, 0.9703, 0.2454], ["O", "2i", 0.247, 0.2548, 0.8035], ["O", "2i", 0.2972, 0.0414, 0.6996], ["N", "2i", 0.2288, 0.9948, 0.0218], ["N", "2i", 0.2521, 0.0052, 0.9128], ["N", "2i", 0.2449, 0.2728, 0.1556], ["N", "2i", 0.2672, 0.1452, 0.8024], ["N", "2i", 0.2614, 0.2653, 0.0369]], "relaxed_in": "r²SCAN+rVV10", "starting_structure": "a measured one from the Crystallography Open Database"}, "ground_state": {"method": "r²SCAN+rVV10", "program": "dft", "energy_above_hull_meV_per_atom": 390, "band_gap_eV": 1.49, "magnetic_order": "none"}, "notes_on_the_results": {"notes": ["Spin–orbit coupling doesn't change the gap in r²SCAN on this structure, and so is taken not to change HSE06's.", "The remaining notes are on the crystal's structure and ground state.", "Its volume ends 5% smaller than in the measured structure from which it began. The calculation leaves out thermal and zero-point expansion."]}, "run_times": {"this_property": ["HSE06 single point with band energies (78 atoms, 18 k-points, bands at 7 k-points): 77 s on 32 vCPUs (Intel Xeon).", "r²SCAN single point, 2 runs (78 atoms): 11 s (18 k-points) and 41 s (72 k-points) on 16 vCPUs (Intel Xeon).", "r²SCAN single point with band energies, 3 runs (78 atoms, 18 k-points): from 24 s (bands at 15 k-points) to 44 s (bands at 66 k-points) on 16 vCPUs (Intel Xeon), summing to 1.8 min.", "r²SCAN+SOC single point with band energies (78 atoms, 18 k-points, with a search for the band edges over many further k-points): 53 s on 16 vCPUs (Intel Xeon).", "Together these used 97 vCPU-minutes.", "Of these, the runs added for a study of the band edges with spin–orbit coupling (methods run: r²SCAN, r²SCAN+SOC) used 56 vCPU-minutes.", "A calculation may also rest on runs that weren't added for it."]}}